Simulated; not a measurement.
{"formula": "MoPt14Cu", "space_group": "P4/mmm", "property": "optical response and colour of a metal", "method": {"name": "r²SCAN", "program": "dft", "known_error": "In our tests on 21 metals, its reflectance near 633 nm missed the measured one by 4 percentage points in the median, but by 19 to 28 in copper, TiN and AuAl₂, and in an earlier test by 38 in VN."}, "notes": ["The spectrum is that of independent particles, without local fields or spin–orbit coupling. The free electrons' damping isn't calculated, but taken as 0.1 eV. The transitions between bands are smeared by 0.1 eV, and their lifetimes, which would smooth peaks and dips, are left out.", "A reflectance is a flat surface's at normal incidence, and the colour is that of its mirror reflection in daylight. They and ε are means over polarisations. The film is free-standing and has that mean ε, and the sunlight is AM1.5G. The sphere is far smaller than the wavelength, and a value for a range is a mean over photon energy.", "The lowest plasmon is taken as the first energy at which ε₁ rises through zero with an ε₂ under 2, or under 5 if that zero is sharp."], "values": {"unscreened_plasma_energy_of_free_electrons_eV": 4.54, "least_unscreened_plasma_energy_over_polarisations_eV": 3.57, "polarisation_of_plasmon_and_onset": "across c", "lowest_plasmon_eV": null, "interband_onset_eV": null, "reflectance_percent": {"450 nm": 71, "550 nm": 75, "633 nm": 77, "650 nm": 78}, "permittivity_at_633_nm": {"ε1": -25, "ε2": 27}, "interband_ε2": {"0.5 eV": 176, "0.75 eV": 106, "1 eV": 102, "1.25 eV": 71, "1.5 eV": 49, "2 eV": 26, "3 eV": 12, "5 eV": 5.2}, "plasmonic_quality_−ε1/ε2_at_633_nm": 0.94, "colour_CIELAB": {"L*": 89, "a*": 0, "b*": 3, "C*": 3}, "sunlight_absorbed_by_an_opaque_piece_percent": 22, "daylight_through_a_10_nm_film_percent": 15, "width_of_hyperbolic_range_eV": 0.0, "absorption_of_a_small_sphere_in_water_um2_per_um3": {"400 to 700 nm": 10, "700 to 1350 nm": 1.8}, "mean_interband_ε2_from_800_to_2500_nm": 94}, "structure": {"cell": {"a": 5.533, "c": 7.869}, "sites": [["Mo", "1a", 0, 0, 0], ["Pt", "1b", 0, 0, 0.5], ["Pt", "1d", 0.5, 0.5, 0.5], ["Pt", "2e", 0, 0.5, 0.5], ["Pt", "2f", 0, 0.5, 0], ["Pt", "8r", 0.2492, 0.2492, 0.2421], ["Cu", "1c", 0.5, 0.5, 0]], "relaxed_in": "r²SCAN", "starting_structure": "a calculated one from the Alexandria database"}, "ground_state": {"method": "r²SCAN", "program": "dft", "energy_above_hull_meV_per_atom": 21, "magnetic_order": "none"}, "notes_on_the_results": {"notes": ["The free electrons' plasma energy is 4.54 eV (5.0 across c and 3.6 along c). The plasmon is given for light polarised across c, where the crystal conducts best. That polarisation's ε₁ first rises through zero at 6.61 eV, but with an ε₂ of 4.1 that is too damped to count as a plasmon. With such a loss a zero counts only if its width is under a fifth of its energy, and this one's width is more than that energy. That polarisation has no plasmon up to 24 eV.", "For light polarised across c, the ε₂ of the transitions between bands is already over 1 at 0.3 eV, the lowest energy that is looked at, so no onset is given.", "The absorption of a small sphere of it in water has no strong, clear peak between 0.5 and 5 eV, but rises to 102 μm² per μm³ by 5 eV. The sphere's plasmon needs ε₁ near −3.5 and a small ε₂.", "From 6.61 eV to 6.83 eV, ε₁ is negative for one polarisation and positive for another, and that is the widest of several such stretches. But to count as hyperbolic it has to be larger in size than ε₂ in both, and no such range is 0.05 eV wide. Within that stretch it comes nearest at 6.81 eV, where ε is 0.06 + 4.1i across c and −0.05 + 3.8i along c."]}, "run_times": {"this_property": ["r²SCAN single point with independent-particle optics (16 atoms, 256 k-points, 295 bands, k·p interpolation between the k-points): 8.1 min on 4 vCPUs (Intel Xeon)."]}}